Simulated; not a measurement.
{"formula": "Cs2KMg2I7", "space_group": "I4/mmm", "property": "relaxed structure and formation energy", "method": {"name": "r²SCAN+rVV10", "program": "our DFT code"}, "notes": ["A learned potential took the relaxation's first steps, and DFT finished it. No distortion of lower symmetry was looked for, except any that an order of spins or orbitals brings, so the crystal may be unstable against one.", "The values with spin–orbit coupling rest on a further run, with no atom moved. All the others leave it out. In our tests on six compounds, our DFT code and VASP differed by 0.01 eV per atom on average in the coupling's effect on the formation energy.", "The hull is built from a list of measured and predicted phases of these elements, in the same method. Most of those were relaxed by a learned potential and then loosely by DFT, which in a few left the potential's cell as it was.", "A label such as I1 counts that element's sites, in the structure's order.", "The formation energy is relative to bcc Cs, bcc K, hcp Mg and solid I₂.", "Our list of phases has no other structure of this formula, so none was compared.", "The gap of a halide in r²SCAN+rVV10 is typically 25 to 35% too narrow, by our tests.", "With spin–orbit coupling a gap in r²SCAN+rVV10 is usually too narrow, so it needn't be nearer the real one than the gap without."], "structure": {"cell": {"a": 5.784, "c": 30.033}, "sites": [["Cs", "4e", 0, 0, 0.1792], ["K", "2a", 0, 0, 0], ["Mg", "4e", 0, 0, 0.4011], ["I", "2b", 0, 0, 0.5], ["I", "4e", 0, 0, 0.306], ["I", "8g", 0, 0.5, 0.0914]], "relaxed_in": "r²SCAN+rVV10", "before_relaxation": {"source": "a calculated one from the Alexandria database", "space_group": "I4/mmm", "cell": {"a": 5.907, "c": 30.534}, "sites": [["Cs", "4e", 0, 0, 0.1788], ["K", "2a", 0, 0, 0], ["Mg", "4e", 0, 0, 0.402], ["I", "2b", 0, 0, 0.5], ["I", "4e", 0, 0, 0.3081], ["I", "8g", 0, 0.5, 0.0911]]}}, "values": {"formation_energy_eV_per_atom": -1.453, "energy_above_hull_meV_per_atom": 61, "cohesive_energy_eV_per_atom": 2.81, "band_gap_eV": 2.45, "gap_is_direct": false, "least_direct_gap_eV": 2.89, "density_g_per_cm3": 4.1, "volume_Å3_per_atom": 41.87, "magnetic_order": "none", "formation_energy_with_spin_orbit_eV_per_atom": -1.437, "band_gap_with_spin_orbit_eV": 2.26, "least_direct_gap_with_spin_orbit_eV": 2.57, "dimensions_of_bonding": 3, "is_polar": false, "nearest_neighbours_Å": {"Mg–I": 2.86, "Cs–I": 3.81, "K–I": 3.99}, "neighbours": {"Cs": "9 I (1 at 3.81, 4 at 3.92 and 4 at 4.11 Å)", "K": "12 I (8 at 3.99 and 4 at 4.09 Å) [KI₁₂ cuboctahedron]", "Mg": "6 I (1 at 2.86, 4 at 2.90 and 1 at 2.97 Å) [MgI₆ octahedron, angles 86 to 94°]", "I1": "2 Mg at 2.97 Å (180° apart) and 4 K at 4.09 Å", "I2": "1 Mg at 2.86 Å and 5 Cs (1 at 3.81 and 4 at 4.11 Å)", "I3": "2 Mg at 2.90 Å (171° apart), 2 Cs at 3.92 Å and 2 K at 3.99 Å"}, "lowest_mixture_of_other_formulas": [{"formula": "CsMgI3", "space_group": "P6_3/mmc", "share_of_atoms": 0.833, "formation_energy_eV_per_atom": -1.478, "structure_is_from": "the Materials Project"}, {"formula": "KI", "space_group": "Fm-3m", "share_of_atoms": 0.167, "formation_energy_eV_per_atom": -1.693, "structure_is_from": "the Materials Project"}], "energy_above_that_mixture_meV_per_atom": 61}, "notes_on_the_results": {"notes": ["Through its 6 I, Mg shares corners with 5 Mg (Mg–I–Mg 171 to 180°). That count leaves out Cs and K.", "No moments survive from a start with parallel spins.", "The band gap is indirect, from a point near k = (0.45, 0.45, 0) to the zone-boundary point k = (0, 0, 1). The least direct gap lies at Γ. Here k is in the reciprocal axes of the conventional cell."], "on_the_method": {"known_error": "On compounds with a large volume per atom in our tests, it missed measured formation enthalpies by 0.06 eV per atom and volumes by 1.7% on average. Its competing phases and elements may have used any of our builds. Put on one zero, their energies agreed within 0.13 meV per atom in nine of ten, but about one magnetic run in fifty ended in another state."}}, "run_times": {"relaxation_and_ground_state": ["The learned potential PET-MAD, first guess at the structure, which DFT may not use (12 atoms): 18 s on 4 vCPUs (AMD EPYC).", "Our DFT code, r²SCAN+rVV10 single point, 2 runs (12 atoms, 25 k-points): 11 s and 24 s (spin-polarised) on 4 vCPUs (Intel Xeon).", "Our DFT code, r²SCAN+rVV10 relaxation (12 atoms, 25 k-points, 5 steps): 26 s on 4 vCPUs (Intel Xeon).", "Our DFT code, r²SCAN+rVV10 relaxation (12 atoms, 100 k-points, 2 steps): 13 s on 16 vCPUs (Intel Xeon).", "Our DFT code, r²SCAN+rVV10 single point with band energies (12 atoms, 25 k-points, bands at 26 k-points): 5 s on 16 vCPUs (AMD EPYC).", "Our DFT code, r²SCAN+rVV10 single point with band energies, 2 runs (12 atoms, 25 k-points): 28 s (bands at 15 k-points) and 35 s (bands at 19 k-points) on 4 vCPUs (Intel Xeon).", "Our DFT code, r²SCAN+rVV10+SOC single point with band energies, 2 runs (12 atoms, 25 k-points): 18 s (with a search for the band edges over many further k-points) and 49 s (bands at 9 k-points) on 16 vCPUs (Intel Xeon).", "Together these used 32 vCPU-minutes."]}}